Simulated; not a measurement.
{"series": "Loss of NEt2 from Ta(NEt2)Z4 as a radical, in the gas", "what_changes": "the ligand Z, which stays", "about": "These values are gathered from the members' own records, and the series may have further members that aren't given here. A pair of members is compared in the methods that have both. The methods disagree on it if two put it in opposite orders, each by more than any stated margin, and it's otherwise too close to tell if one is within that margin. Signs are counted likewise. A percentage is null where the mean size is within the margin. Agreement between methods doesn't show that they're right.", "quantities": [{"quantity": "the reaction's enthalpy at 298 K, in kJ/mol", "methods_and_checks": ["Single points, in Gaussian bases, on PBE0-D3(BJ) structures, with shared vibrational and spin–orbit terms. CCSD(T) is in a triple-zeta basis, with MP2's correction to quadruple zeta. A member may never have been made. The check that follows covers only the members that are marked as within it. On 30 measured transition metals' bond enthalpies (nearly all to F, Cl or methyl, and none of them to Zr or Hf), ωB97M-V is off by a mean of 18 kJ/mol (4.8%), and passes the marks that were set beforehand."], "members": [{"member": "TaF4(NEt2) (Z = F)", "ωB97M-V": 352.1, "PBE0-D3(BJ)": 344.7, "r²SCAN-D4": 341.7, "ωB97M(2)": 368.5, "CCSD(T)": 369.5}, {"member": "TaCl4(NEt2) (Z = Cl)", "ωB97M-V": 299.6, "PBE0-D3(BJ)": 300.1, "r²SCAN-D4": 295.4, "ωB97M(2)": 324.5, "CCSD(T)": 322.9}, {"member": "Ta(NEt2)5 (Z = NEt2, diethylamido)", "ωB97M-V": 257.1, "PBE0-D3(BJ)": 242.2, "r²SCAN-D4": 247.7, "ωB97M(2)": 276.6}], "agreement": {"margin": 4.0, "all methods": {"on_each_member's_sign": {"agree": 3, "disagree": 0}, "on_each_pair's_order": {"agree": 3, "disagree": 0}}, "PBE0-D3(BJ) against ωB97M-V": {"on_each_member's_sign": {"agree": 3, "disagree": 0}, "on_each_pair's_order": {"agree": 3, "disagree": 0}, "mean_difference": -7.27, "mean_absolute_difference_as_percent_of_the_mean_size": 2.5, "mean_absolute_difference_in_changes_between_members_as_percent_of_their_mean_size": 16.2}, "r²SCAN-D4 against ωB97M-V": {"on_each_member's_sign": {"agree": 3, "disagree": 0}, "on_each_pair's_order": {"agree": 3, "disagree": 0}, "mean_difference": -8.0, "mean_absolute_difference_as_percent_of_the_mean_size": 2.6, "mean_absolute_difference_in_changes_between_members_as_percent_of_their_mean_size": 6.5}, "ωB97M(2) against ωB97M-V": {"on_each_member's_sign": {"agree": 3, "disagree": 0}, "on_each_pair's_order": {"agree": 3, "disagree": 0}, "mean_difference": 20.3, "mean_absolute_difference_as_percent_of_the_mean_size": 6.7, "mean_absolute_difference_in_changes_between_members_as_percent_of_their_mean_size": 8.9}, "CCSD(T) against ωB97M-V": {"on_each_member's_sign": {"agree": 2, "disagree": 0}, "on_each_pair's_order": {"agree": 1, "disagree": 0}, "mean_difference": 20.3, "mean_absolute_difference_as_percent_of_the_mean_size": 6.2, "mean_absolute_difference_in_changes_between_members_as_percent_of_their_mean_size": 11.2}}}, {"quantity": "the length of the bond that breaks, in Å", "methods_and_checks": ["Relaxed in PBE0-D3(BJ), in the DFT code. On 33 measured gas-phase bond lengths, PBE0-D3(BJ) is off by a mean of 0.009 Å (0.5%), and passes the marks that were set beforehand."], "members": [{"member": "TaF4(NEt2) (Z = F)", "PBE0-D3(BJ)": 1.915}, {"member": "TaCl4(NEt2) (Z = Cl)", "PBE0-D3(BJ)": 1.896}, {"member": "Ta(NEt2)5 (Z = NEt2, diethylamido)", "PBE0-D3(BJ)": 2.073}]}]}